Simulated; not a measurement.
{"formula": "ZrW2O8", "space_group": "P2_13", "property": "relaxed structure and ground state", "method": {"name": "optB86b-vdW", "program": "VASP 6.6.1", "in_general": "The crystal is relaxed with density functional theory in VASP, a plane-wave PAW code, using optB86b-vdW, a nonlocal van der Waals functional, with spin. DFT starts from a learned potential's guess (PET-MAD or PET-OMat) where that lies near the starting structure, and from the starting structure too where the guess goes far. A few collinear magnetic orders are tried wherever a moment survives, and the relaxation keeps the starting symmetry unless such an order lowers it. All this is at 0 K, for perfectly ordered crystals, without zero-point energy, spin–orbit coupling or a Hubbard U. VASP gives the energies, forces and stresses, and our own optimiser moves the atoms and the cell, with the stress corrected for the finite cutoff."}, "values": {"volume_Å3_per_atom": 17.9, "density_g_per_cm3": 4.95, "formation_energy_eV_per_atom": -2.574, "band_gap_eV": 3.65, "least_direct_gap_eV": 3.72, "magnetic_order": "none"}, "structure": {"cell": {"a": 9.236}, "sites": [["Zr", "4a", 0.2512, 0.2512, 0.2512], ["W", "4a", 0.592, 0.592, 0.592], ["W", "4a", 0.8505, 0.8505, 0.8505], ["O", "4a", 0.484, 0.484, 0.484], ["O", "4a", 0.7413, 0.7413, 0.7413], ["O", "12b", 0.0375, 0.8069, 0.8175], ["O", "12b", 0.0437, 0.3021, 0.1885]], "relaxed_in": "optB86b-vdW", "starting_structure": "a measured one from the Crystallography Open Database", "before_relaxation": {"space_group": "P2_13", "cell": {"a": 9.155}, "sites": [["Zr", "4a", 0.2515, 0.2515, 0.2515], ["W", "4a", 0.5913, 0.5913, 0.5913], ["W", "4a", 0.8509, 0.8509, 0.8509], ["O", "4a", 0.4833, 0.4833, 0.4833], ["O", "4a", 0.7414, 0.7414, 0.7414], ["O", "12b", 0.0381, 0.8058, 0.82], ["O", "12b", 0.0427, 0.3026, 0.1883]]}}, "measured": ["Measured at an unlisted temperature: a = 9.155 Å (Acta Crystallographica C 51, 2210, 1995; COD 1000396). The relaxed volume is 2.7% larger. In the measured cell, the relaxed fractional coordinates put every atom within 0.03 Å of its measured place."], "notes_on_the_results": {"notes": ["Relaxed ZrW₂O₈: space group P2_13, 44 atoms in the primitive cell, 17.90 Å³ per atom, 4.95 g/cm³", "Neighbours: Zr has 6 O (3 at 2.06 and 3 at 2.11 Å) [ZrO₆ octahedron]. W1 has 5 O (1 at 1.73, 3 at 1.82 and 1 at 2.39 Å). W2 has 4 O (1 at 1.75 and 3 at 1.80 Å) [WO₄ tetrahedron]. O1 has 1 W at 1.73 Å. O2 has 2 W at 1.75 and 2.39 Å (180° apart). O3 and O4 have 1 W at 1.80 to 1.82 Å and 1 Zr at 2.06 to 2.11 Å (W–O–Zr 154 to 173°). The shortest Zr–W distance is 3.78 Å.", "Formation energy: −2.574 eV per atom, from hcp Zr (space group P6_3/mmc), bcc W (space group Im-3m) and O₂ molecules.", "Magnetism: no moments survive from a start with parallel spins.", "Band gap (optB86b-vdW): 3.65 eV, indirect, from R to a point near k = (0.43, 0, 0). The least direct gap is 3.72 eV, at a point near k = (0.43, 0, 0). Here k is in the reciprocal axes of the conventional cell."]}, "run_times": {"this_calculation": ["The learned potential PET-MAD, first guess at the structure, which DFT may not use (44 atoms): 13 s on 4 vCPUs (Intel Xeon).", "VASP, optB86b-vdW single point, 2 runs (44 atoms): 4.7 min (2×2×2 k-mesh, spin-polarised, light settings) and 4.8 min (32 k-points) on 32 vCPUs (AMD EPYC).", "The learned potential PET-OMat, finite-difference Hessian to precondition DFT's relaxation (44 atoms): 13 s on 4 vCPUs (AMD EPYC).", "VASP, optB86b-vdW relaxation (44 atoms, 2×2×2 k-mesh, 5 steps): 14 min on 32 vCPUs (AMD EPYC).", "VASP, optB86b-vdW single point with band energies (44 atoms, 3×3×3 k-mesh, bands at 88 k-points): 24 min on 32 vCPUs (AMD EPYC).", "Together these used 26 vCPU-hours."]}}